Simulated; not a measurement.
{"formula": "BeSO4", "space_group": "I-4", "property": "large polarons", "method": {"name": "r²SCAN, by Fröhlich's model and Feynman's solution of it, from the band masses, the Born charges and the vibrations at Γ", "program": "dft", "known_error": "In our tests on six simple semiconductors and halides, the electrons' coupling lay within 20% of the value that follows from measurements in five (listed by Devreese, arXiv:cond-mat/0004497) and was half of it in CuCl (whose measured phonon we took from memory), and holes, edges of d or f bands and compounds of Pb, Bi or Po weren't tested."}, "notes": ["Masses are in electron masses, at the polar phonons' energy from each band edge, and α is the Fröhlich coupling. The model leaves out short-range forces, which can trap a carrier whatever its α.", "Here k is in the reciprocal vectors of the cell that is given.", "The remaining notes are on the crystal's structure and ground state.", "The gap in r²SCAN is typically 20 to 30% too narrow, by our tests."], "values": {"electron_frohlich_coupling": 1.63, "electron_polaron_binding_meV": 195, "electron_polaron_mass_m_e": 0.81, "hole_frohlich_coupling": null, "hole_polaron_binding_meV": null, "hole_polaron_mass_m_e": null, "mean_longitudinal_polar_phonon_meV": 117}, "structure": {"cell": {"a": 4.494, "c": 6.913}, "sites": [["Be", "2a", 0, 0, 0], ["S", "2c", 0, 0.5, 0.25], ["O", "8g", 0.1371, 0.2665, 0.13]], "relaxed_in": "r²SCAN", "starting_structure": "a measured one from the Crystallography Open Database"}, "ground_state": {"method": "r²SCAN", "program": "dft", "energy_above_hull_meV_per_atom": 0, "magnetic_order": "none"}, "notes_on_the_results": {"notes": ["ε∞ is 2.34 and ε₀ is 4.26, and 1/ε∞ − 1/ε₀, as a mean over directions, is 0.192. The longitudinal polar modes that screen most lie between 76 and 157 meV.", "Electrons, at Γ: the conductivity mass is 0.60, and α uses ⟨√m⟩² = 0.60. Summed over the polar modes, α is 1.63, and with a mean phonon of 117 meV the length √(ħ/2mω) is 7.4 Å. The polaron is bound by 195 meV, and its mass is 0.81.", "Holes, at the zone-boundary point k = (0.5, 0, 0.5): the conductivity mass is 7.1, and α uses ⟨√m⟩² = 7.6. Summed over the polar modes, α is 5.80, and with a mean phonon of 117 meV the length √(ħ/2mω) is 2.1 Å. The polaron is bound by 756 meV, and its mass is 49. The polaron's binding and mass are unsure, since so strongly coupled a carrier may well trap itself and hop, which a large polaron's model doesn't describe. None of these numbers for the holes counts as a value, since in r²SCAN another valley at a point near k = (0.46, 0.35, 0), or a flat stretch of the band, lies within 0.05 eV of their edge, and the model leaves that out."]}, "run_times": {"this_property": ["r²SCAN DFPT Γ-point phonons, permittivity and Born charges with their ground state (6 atoms, 5×5×5 k-mesh, further k-points of its own for the field's response): 17 s on 4 vCPUs (AMD EPYC).", "r²SCAN single point with band energies, 5 runs (6 atoms, 5×5×5 k-mesh): from 5 s (bands at 24 k-points) to 8 s (bands at 189 k-points) on 4 vCPUs (AMD EPYC), summing to 31 s.", "Together these used 3.2 vCPU-minutes."]}}